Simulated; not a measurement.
{"formula": "RbPaPo3", "space_group": "P6_3/mmc", "property": "relaxed structure and formation energy", "method": {"name": "r²SCAN+rVV10", "program": "dft", "known_error": "On compounds of Pa to Cm in our tests, with or without rVV10, it missed over 50 measured formation enthalpies by 0.07 to 0.08 eV per atom and 147 volumes by 2.2% on average."}, "notes": ["A learned potential took the relaxation's first steps, and DFT finished it. No distortion of lower symmetry was looked for, except any that an order of spins or orbitals brings, so the crystal may be unstable against one.", "The values with spin–orbit coupling rest on a further run, with no atom moved. All the others leave it out. With Pa to Cm we haven't tested the coupling's effect on the formation energy against measurement, and it can differ much between functionals and between programs.", "The hull is built from a list of measured and predicted phases of these elements, in the same method. Most of those were relaxed by a learned potential and then loosely by DFT, which in a few left the potential's cell as it was.", "In our tests the cohesive energies of Th to Cm missed by up to 1 eV per atom.", "Without spin–orbit coupling, which lowers free atoms of Tl, Pb, Bi and Po, the cohesive energy is too high.", "The density takes Po's mass number as 209.", "Our list of phases has no other structure of this formula, so none was compared.", "Nearly all the compounds of Po from which the hull is built are copies of like elements' compounds, so a missing competing phase is likelier than usual.", "Few compounds of Pa have been made, so a missing competing phase is likelier than usual.", "Its two gaps alone don't show whether spin–orbit coupling has inverted the bands."], "caution": "Some of these results are doubtful; see the notes after them.", "structure": {"cell": {"a": 8.151, "c": 7.515}, "sites": [["Rb", "2c", "1/3", "2/3", 0.25], ["Pa", "2a", 0, 0, 0], ["Po", "6h", 0.8257, 0.6514, 0.25]], "relaxed_in": "r²SCAN+rVV10", "before_relaxation": {"source": "a guess, made by putting other elements into another crystal's structure, with its cell estimated from like compounds, by learned potentials and a fit to DFT's volumes", "space_group": "P6_3/mmc", "cell": {"a": 8.247, "c": 7.532}, "sites": [["Rb", "2c", "1/3", "2/3", 0.25], ["Pa", "2a", 0, 0, 0], ["Po", "6h", 0.8307, 0.6614, 0.25]]}}, "values": {"formation_energy_eV_per_atom": -0.789, "energy_above_hull_meV_per_atom": 54, "cohesive_energy_eV_per_atom": 3.79, "band_gap_eV": 0.0, "states_at_fermi_level_per_eV_per_atom": 0.17, "unenhanced_sommerfeld_coefficient_mJ_per_K2_per_mol_of_atoms": 0.39, "density_g_per_cm3": 7.25, "volume_Å3_per_atom": 43.24, "magnetic_order": "none", "formation_energy_with_spin_orbit_eV_per_atom": -0.761, "band_gap_with_spin_orbit_eV": 0.22, "dimensions_of_bonding": 3, "is_polar": false, "nearest_neighbours_Å": {"Pa–Po": 3.1, "Rb–Po": 4.08}, "neighbours": {"Rb": "12 Po (6 at 4.08 and 6 at 4.38 Å) [anticuboctahedron]", "Pa": "6 Po at 3.10 Å and 2 Pa at 3.76 Å", "Po": "2 Pa at 3.10 Å (75° apart), 4 Po (2 at 3.89 and 2 at 4.26 Å) and 4 Rb (2 at 4.08 and 2 at 4.38 Å)"}, "lowest_mixture_of_other_formulas": [{"formula": "RbPa2Po5", "space_group": "I4/mcm", "share_of_atoms": 0.686, "formation_energy_eV_per_atom": -0.819, "structure_is_by_analogy": true}, {"formula": "Rb2PaPo3", "space_group": "C2/m", "share_of_atoms": 0.171, "formation_energy_eV_per_atom": -0.999, "structure_is_by_analogy": true}, {"formula": "Rb2Po3", "space_group": "Pnma", "share_of_atoms": 0.143, "formation_energy_eV_per_atom": -0.775, "structure_is_by_analogy": true}], "energy_above_that_mixture_meV_per_atom": 54}, "notes_on_the_results": {"notes": ["The states at the Fermi level are averaged over about 0.1 eV. Its bands overlap so little that this average may be what gives it most of them, so they and the Sommerfeld coefficient are only rough.", "The formation energy is relative to bcc Rb, tetragonal Pa and simple cubic Po.", "The relaxed crystal is itself among the listed phases, one built by analogy with a form of RbPaTe₃.", "Polonium and protactinium have no stable isotopes, so this crystal is radioactive.", "No moments survive from a start with parallel spins.", "It has no gap, as the valence and conduction bands overlap, by at least 0.03 eV. DFT can miss strong correlation in the 5f bands of protactinium, so the real states at the Fermi level may be quite different.", "Its bands, in r²SCAN+rVV10, touch or overlap only slightly, and that functional can close a real gap."]}, "run_times": {"relaxation_and_ground_state": ["The learned potential PET-MAD, first guess at the structure, which DFT may not use (10 atoms): 14 s on 4 vCPUs (AMD EPYC).", "r²SCAN+rVV10 single point, 3 runs (10 atoms): from 29 s (5×5×5 k-mesh, light settings) to 95 s (3×3×3 k-mesh, spin-polarised) on 4 vCPUs (Intel Xeon), summing to 2.9 min.", "r²SCAN+rVV10 relaxation, 2 runs (10 atoms): 36 s (252 k-points, 2 steps) and 2.1 min (5×5×5 k-mesh, 12 steps) on 16 vCPUs (Intel Xeon).", "r²SCAN+rVV10 single point with band energies, 4 runs (10 atoms, 150 k-points): from 12 s (bands at 70 k-points) to 37 s (bands at 29 k-points) on 16 vCPUs, summing to 96 s.", "r²SCAN+rVV10 single point with density of states (10 atoms, 4×4×4 k-mesh, 8×8×8 k-mesh for the density of states): 27 s on 16 vCPUs (Intel Xeon).", "r²SCAN+rVV10+SOC single point with density of states (10 atoms, 4×4×4 k-mesh, 8×8×8 k-mesh for the density of states): 2.8 min on 16 vCPUs (Intel Xeon).", "r²SCAN+rVV10+SOC single point with band energies, 2 runs (10 atoms, 4×4×4 k-mesh): 2.5 min (bands at 12 k-points) and 6.2 min (with a search for the band edges over many further k-points) on 16 vCPUs (Intel Xeon).", "Together these used 4.6 vCPU-hours."]}}